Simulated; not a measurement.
{"formula": "CuSi3P4", "space_group": "Fmm2", "property": "orbital make-up of the electronic states", "method": {"name": "r²SCAN, with Löwdin's projections of the states", "program": "our DFT code", "known_error": "In our tests on 61 crystals, our DFT code and VASP agreed within 0.05 eV on a centre and 1 point on a share nine times in ten, but another choice of orbitals often changes a share by 10 to 60% of itself, and typically moves a centre by 0.1 eV, or by 0.3 for an early metal's d and 0.7 for a metal's p."}, "notes": ["Our DFT code projects the states on free atoms' orbitals, made orthogonal by Löwdin's method, and our own script averages over energy, so counts and shares are approximate.", "A shell's centre is the mean energy of the middle 80% of its filled states, over all its element's atoms, and its marks are the means around their 10% and 90% points. Its count includes its share of the bonds, so a formally empty shell has one too.", "Energies are from the Fermi level, and states are counted down to −12 eV, or −17 for Si 3p and P 3p. A shell may have gaps between its marks, so its centre is a mean and needn't be a level. Weight in a distant band can pull a mark far out, and the centre too.", "Densities of states are of both spins, and are converged to about 5%, except beside narrow peaks and in dips. Those at the Fermi level are averaged over about 0.1 eV, so beside a steep edge they take in its tail.", "The rest of the states lies in shells that aren't named, such as most elements' outer s, or in no orbital, as between the atoms. Most metals' empty p shells aren't projected on, so their neighbours' counts and shares take in part of that weight."], "values": {"filled_shells": {"Cu 3d": {"electrons_per_atom": 9.7, "centre_eV": -3.98, "lower_mark_eV": -5.3, "upper_mark_eV": -2.4}, "Si 3p": {"electrons_per_atom": 2.5, "centre_eV": null, "lower_mark_eV": null, "upper_mark_eV": -2.7}, "P 3p": {"electrons_per_atom": 3.8, "centre_eV": -5.36, "lower_mark_eV": -9.1, "upper_mark_eV": -2.2}}, "states_at_the_fermi_level_per_eV_per_atom": 0.19, "mean_states_per_eV_per_atom_in_ranges_from_the_fermi_level": {"−1.5 to 0 eV": 0.087, "−0.3 to 0 eV": 0.18, "0 to 0.3 eV": 0.23, "0 to 1.5 eV": 0.46}, "shares_at_the_fermi_level_percent": {"Si 3p": 38, "P 3p": 21, "Cu 3d": 2, "the rest": 39}, "states_at_the_fermi_level_per_eV_per_atom_of_its_element": {"Cu 3d": 0.036, "Si 3p": 0.19, "P 3p": 0.078}}, "structure": {"cell": {"a": 7.324, "b": 7.84, "c": 9.976}, "sites": [["Cu", "4a", 0, 0, 0], ["Si", "4a", 0, 0, 0.4952], ["Si", "8b", 0.25, 0.25, 0.2526], ["P", "8c", 0, 0.249, 0.6147], ["P", "8d", 0.2479, 0, 0.867]], "relaxed_in": "r²SCAN", "starting_structure": "a calculated one from the Alexandria database"}, "ground_state": {"method": "r²SCAN", "program": "our DFT code", "energy_above_hull_meV_per_atom": 73, "magnetic_order": "none"}, "notes_on_the_results": {"notes": ["Part of Si 3p lies far down, among the s bands, which pull its lower mark down to −13.2 eV, and can pull its centre too, which comes out at −6.73 eV, so neither is given as a value.", "Within 1.5 eV of the Fermi level the density of states, per eV and atom and averaged over about 0.1 eV, is highest (0.68) at +1.30 eV. Within 1.5 eV of the Fermi level it is lowest (0.005) at −1.25 eV."]}, "run_times": {"this_property": ["Our DFT code, r²SCAN single point with density of states (8 atoms, 8×8×8 k-mesh, 14×14×14 k-mesh for the density of states): 22 s on 16 vCPUs (AMD EPYC)."]}}